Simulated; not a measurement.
{"formula": "Sc2GeSi", "space_group": "P2_1/m", "property": "electric field gradients and quadrupole couplings", "method": {"name": "r²SCAN", "program": "dft", "known_error": "In our tests on 74 crystals, 83 quadrupole couplings of various elements lay typically 10% from the measured ones, and within 25% four times in five, though small ones can be far off."}, "notes": ["The gradients are for atoms at rest. Vzz is the tensor's principal value of largest size. A coupling is the size of eQVzz/h, for the isotope's tabulated quadrupole moment Q (Stone, IAEA, INDC(NDS)-0833, 2021). A site's number counts its element's sites in the structure's order."], "caution": "Some of these results are doubtful; see the notes after them.", "structure": {"cell": {"a": 5.379, "b": 3.71, "c": 7.81, "beta": 107.79}, "sites": [["Sc", "2e", 0.2028, 0.25, 0.429], ["Sc", "2e", 0.7113, 0.25, 0.9328], ["Ge", "2e", 0.621, 0.25, 0.2928], ["Si", "2e", 0.1237, 0.25, 0.7921]], "relaxed_in": "r²SCAN", "starting_structure": "a calculated one from the Alexandria database"}, "values": {"sites": {"Sc1": {"Vzz_1e21_V_per_m2": -0.51, "asymmetry": 0.75, "Vzz_axis": "along b", "isotope": "45Sc", "quadrupole_coupling_size_MHz": 2.69, "highest_NQR_line_MHz": 0.541}, "Sc2": {"Vzz_1e21_V_per_m2": 0.52, "asymmetry": 0.66, "Vzz_axis": "at 82° to its shortest bond (to Si)", "isotope": "45Sc", "quadrupole_coupling_size_MHz": 2.76, "highest_NQR_line_MHz": 0.564}, "Ge": {"Vzz_1e21_V_per_m2": -6.62, "asymmetry": 0.27, "isotope": "73Ge", "quadrupole_coupling_size_MHz": 31.4, "highest_NQR_line_MHz": 5.2}, "Si": {"Vzz_1e21_V_per_m2": -3.04, "asymmetry": 0.25}}}, "ground_state": {"method": "r²SCAN", "program": "dft", "energy_above_hull_meV_per_atom": 8, "magnetic_order": "none"}, "notes_on_the_results": {"notes": ["At Ge and Si, a coarser mesh of k-points may change the gradient by up to a quarter, or by 0.04 × 10²¹ V/m² where it is small."]}, "run_times": {"this_property": ["r²SCAN single point with electric field gradients, 2 runs (8 atoms): 17 s (1,260 k-points) and 29 s (2,574 k-points) on 16 vCPUs (AMD EPYC)."]}}